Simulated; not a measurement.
{"material": "amorphous Hf₀.₆Sc₀.₄O₁.₈ on InP", "family": "amorphous insulators on silicon, germanium and other cubic channels", "design": {"channel": "InP", "host": "Hf", "guest": "Sc", "share": 0.4, "nitrogen": 0}, "what": "one cell of amorphous Hf₀.₆Sc₀.₄O₁.₈", "formula": "Hf21Sc14O63", "method": "Quenched from the melt with the learned potential PET-MAD, which also gave the vibrations, and relaxed with its cell in r²SCAN (our DFT code). The gap with vibrations is from one snapshot, so its difference from the gap at rest is noisy. A gap is at Γ. It passes over one filled level for every 20 anions, and up to as many empty ones that are spread over fewer than ten atoms. The optical permittivity is from r²SCAN in VASP.", "check_against_measurements": {"summary": "This method failed its check, against internal photoemission from one group on 12 channels and photoemission from seven groups on silicon. Between channels, a change in the insulator's conduction edge over the channel's valence edge was 0.68 eV off (root mean square), where 0.5 was allowed and predicting no change gives 0.70. A change of insulator was 0.69 eV off for electrons, against 0.64, and 0.87 for holes, against 0.92. Without silica, both were about twice as far off as predicting no change. Against internal photoemission, the conduction edges of insulators other than silica lay 0.5 eV too low on silicon, on average, and 0.5 eV too high on germanium. Barriers for holes were 0.7 eV too high on average, and Al₂O₃'s and HfO₂'s on silicon 0.9 to 2.3 eV too high. Nine of the alloy channels weren't compared, SiGe among them. The channel's gap, which the barrier for electrons subtracts, is unchecked, as are the density, the permittivity and the bonds.", "properties": {}}, "caveats": ["By our own rule, a cell is partly crystallised if its cations' strongest Bragg peak is over half a perfect crystal's. Glassy ones have 0.15 to 0.4 of it, and some lie between.", "The hybrid's gaps of these glasses can miss those of real films by about 2 eV either way. Silica's is 9.9 eV against a measured 8.9 (Afanas'ev and Stesmans, 2000)."], "quench_ps": 13.8, "partly_crystallised": false, "density_g_cm3": 6.873, "optical_permittivity_zz": 3.986, "gap_ev": {"r2scan": 4.589, "hse06": 5.758, "dielectric_dependent_pbe0": 6.531, "dielectric_dependent_pbe0_with_vibrations": 6.272}, "cations": {"Hf": {"anions_around": 6.095, "median_bond_angstrom": 2.085}, "Sc": {"anions_around": 5.714, "median_bond_angstrom": 2.092}}, "largest_force_left_ev_angstrom": 0.056, "structure_from_learned_potential": {"lattice_angstrom": [[10.907, 0.0, 0.0], [0.0, 10.907, 0.0], [0.0, 0.0, 10.907]], "sites_fractional": [["Hf", 0.8045, 0.565, 0.6536], ["Hf", 0.785, 0.0929, 0.623], ["Hf", 0.9567, 0.5346, 0.3847], ["Sc", 0.2714, 0.5901, 0.4104], ["Sc", 0.4801, 0.0729, 0.3386], ["O", 0.8919, 0.8094, 0.61], ["O", 0.6806, 0.6698, 0.2132], ["Hf", 0.6106, 0.1708, 0.0996], ["O", 0.7601, 0.0651, 0.0621], ["O", 0.1541, 0.7388, 0.8053], ["O", 0.8657, 0.2519, 0.8939], ["O", 0.6343, 0.4334, 0.2569], ["O", 0.8814, 0.5279, 0.1218], ["Hf", 0.2944, 0.2535, 0.5581], ["O", 0.5603, 0.4193, 0.4696], ["O", 0.4554, 0.2102, 0.4666], ["O", 0.9245, 0.6567, 0.7827], ["O", 0.0815, 0.1577, 0.8931], ["Sc", 0.1155, 0.0369, 0.6532], ["O", 0.1817, 0.2676, 0.1789], ["Sc", 0.5949, 0.6888, 0.8737], ["O", 0.2524, 0.5489, 0.0912], ["Hf", 0.3316, 0.7924, 0.7858], ["O", 0.5658, 0.0073, 0.1929], ["Sc", 0.4701, 0.5338, 0.646], ["O", 0.8698, 0.4102, 0.7269], ["Sc", 0.5542, 0.2794, 0.6221], ["Hf", 0.544, 0.8303, 0.5818], ["O", 0.8131, 0.9028, 0.2496], ["O", 0.4808, 0.6558, 0.5113], ["O", 0.3568, 0.8461, 0.6113], ["O", 0.7583, 0.5376, 0.915], ["O", 0.7207, 0.2416, 0.5369], ["O", 0.0345, 0.0671, 0.3311], ["O", 0.2182, 0.6265, 0.5777], ["Sc", 0.6058, 0.6097, 0.376], ["Hf", 0.0712, 0.7123, 0.6438], ["O", 0.3168, 0.807, 0.9772], ["O", 0.9573, 0.1332, 0.6724], ["O", 0.1196, 0.5531, 0.3119], ["Hf", 0.1519, 0.0878, 0.1948], ["O", 0.9499, 0.7199, 0.3418], ["O", 0.8286, 0.0231, 0.457], ["O", 0.6236, 0.9941, 0.6172], ["Hf", 0.1371, 0.8697, 0.9666], ["Hf", 0.1939, 0.3878, 0.0461], ["Sc", 0.5612, 0.0435, 0.798], ["Hf", 0.8675, 0.074, 0.2544], ["O", 0.0478, 0.7077, 0.0327], ["O", 0.2334, 0.0806, 0.5135], ["Hf", 0.447, 0.3727, 0.3316], ["O", 0.222, 0.968, 0.797], ["O", 0.7251, 0.1979, 0.2693], ["O", 0.4157, 0.1402, 0.7273], ["O", 0.7253, 0.7917, 0.9585], ["O", 0.9821, 0.098, 0.1076], ["Sc", 0.675, 0.8446, 0.1339], ["Sc", 0.4032, 0.9546, 0.0917], ["O", 0.1197, 0.8733, 0.5601], ["O", 0.5135, 0.8603, 0.7961], ["O", 0.2431, 0.7621, 0.3362], ["O", 0.3153, 0.0154, 0.2733], ["O", 0.5401, 0.5766, 0.0149], ["O", 0.768, 0.5366, 0.4622], ["Hf", 0.7266, 0.3587, 0.8458], ["Sc", 0.0155, 0.2902, 0.7834], ["Hf", 0.6963, 0.5191, 0.1032], ["O", 0.7732, 0.008, 0.8014], ["O", 0.1804, 0.2302, 0.7017], ["O", 0.6825, 0.7063, 0.7059], ["O", 0.3955, 0.3717, 0.6566], ["O", 0.9775, 0.5652, 0.5627], ["O", 0.4287, 0.6359, 0.7879], ["O", 0.4653, 0.9193, 0.4337], ["O", 0.6353, 0.4556, 0.7021], ["O", 0.6549, 0.2087, 0.7605], ["O", 0.9111, 0.3616, 0.3582], ["Hf", 0.9493, 0.5753, 0.9567], ["Hf", 0.277, 0.9055, 0.4488], ["Hf", 0.2775, 0.1474, 0.863], ["Sc", 0.8253, 0.8286, 0.7987], ["O", 0.6583, 0.3351, 0.0204], ["O", 0.6746, 0.7778, 0.4504], ["O", 0.058, 0.4322, 0.923], ["O", 0.4258, 0.5549, 0.2857], ["O", 0.2469, 0.0416, 0.0232], ["O", 0.9744, 0.9135, 0.8852], ["Hf", 0.9048, 0.0802, 0.9393], ["Hf", 0.8402, 0.8405, 0.4321], ["O", 0.474, 0.2325, 0.2173], ["Hf", 0.7369, 0.3435, 0.3874], ["O", 0.4945, 0.0832, 0.9731], ["Sc", 0.0945, 0.7243, 0.219], ["Sc", 0.4038, 0.6448, 0.1109], ["O", 0.3101, 0.3074, 0.941], ["O", 0.2872, 0.3869, 0.4265], ["O", 0.1229, 0.8928, 0.1505], ["O", 0.4953, 0.8021, 0.1234]]}, "structure_after_r2scan": {"lattice_angstrom": [[11.395, -0.191, 0.027], [-0.191, 11.091, -0.222], [0.027, -0.222, 10.302]], "sites_fractional": [["Hf", 0.814, 0.5653, 0.668], ["Hf", 0.7793, 0.1015, 0.6461], ["Hf", 0.9447, 0.5395, 0.359], ["Sc", 0.2706, 0.5758, 0.4094], ["Sc", 0.4859, 0.0719, 0.3344], ["O", 0.9054, 0.8235, 0.617], ["O", 0.6602, 0.6708, 0.223], ["Hf", 0.6203, 0.1646, 0.0954], ["O", 0.7768, 0.0853, 0.0723], ["O", 0.1457, 0.7514, 0.7958], ["O", 0.8514, 0.2245, 0.852], ["O", 0.6386, 0.4329, 0.2646], ["O", 0.8831, 0.547, 0.1571], ["Hf", 0.3041, 0.2465, 0.5669], ["O", 0.5657, 0.4236, 0.4841], ["O", 0.465, 0.2135, 0.4654], ["O", 0.9289, 0.6622, 0.7983], ["O", 0.0649, 0.1884, 0.9068], ["Sc", 0.0874, 0.0466, 0.574], ["O", 0.191, 0.2588, 0.1879], ["Sc", 0.575, 0.7198, 0.8921], ["O", 0.2822, 0.5219, 0.0946], ["Hf", 0.3213, 0.7594, 0.7521], ["O", 0.5723, 0.0004, 0.1856], ["Sc", 0.493, 0.5258, 0.6681], ["O", 0.8767, 0.4129, 0.7262], ["Sc", 0.5595, 0.2823, 0.6255], ["Hf", 0.5411, 0.8412, 0.571], ["O", 0.8137, 0.9083, 0.2489], ["O", 0.4914, 0.6582, 0.5392], ["O", 0.3562, 0.8649, 0.601], ["O", 0.785, 0.5195, 0.9309], ["O", 0.727, 0.2532, 0.5568], ["O", 0.0286, 0.0751, 0.3639], ["O", 0.2278, 0.6511, 0.5844], ["Sc", 0.61, 0.6027, 0.3959], ["Hf", 0.0642, 0.7294, 0.6259], ["O", 0.3096, 0.839, 0.934], ["O", 0.9529, 0.1433, 0.6455], ["O", 0.1136, 0.5574, 0.3188], ["Hf", 0.1514, 0.0869, 0.2175], ["O", 0.9502, 0.7282, 0.3441], ["O", 0.8202, 0.0217, 0.4693], ["O", 0.6132, 0.0098, 0.6126], ["Hf", 0.1325, 0.8697, 0.9629], ["Hf", 0.1928, 0.3744, 0.0459], ["Sc", 0.5175, 0.0483, 0.7811], ["Hf", 0.8651, 0.0798, 0.2697], ["O", 0.0709, 0.7021, 0.043], ["O", 0.2456, 0.0815, 0.4757], ["Hf", 0.4575, 0.3669, 0.3365], ["O", 0.1476, 0.9926, 0.7529], ["O", 0.7186, 0.191, 0.2861], ["O", 0.3789, 0.1334, 0.7152], ["O", 0.7222, 0.7949, 0.9771], ["O", 0.9912, 0.0973, 0.1269], ["Sc", 0.6636, 0.8417, 0.1518], ["Sc", 0.4002, 0.9512, 0.0697], ["O", 0.1227, 0.8647, 0.5031], ["O", 0.5056, 0.8547, 0.7756], ["O", 0.2736, 0.7414, 0.3132], ["O", 0.329, 0.0089, 0.2532], ["O", 0.5545, 0.5662, 0.0122], ["O", 0.7713, 0.5385, 0.4667], ["Hf", 0.7345, 0.3509, 0.8477], ["Sc", 0.0049, 0.2904, 0.7636], ["Hf", 0.6982, 0.5203, 0.1068], ["O", 0.7901, 0.9975, 0.8021], ["O", 0.1618, 0.2369, 0.6758], ["O", 0.6953, 0.6944, 0.733], ["O", 0.4092, 0.3687, 0.67], ["O", 0.9752, 0.5803, 0.5573], ["O", 0.4219, 0.6293, 0.8057], ["O", 0.4735, 0.9079, 0.4092], ["O", 0.6456, 0.4476, 0.7169], ["O", 0.6304, 0.2012, 0.7785], ["O", 0.9048, 0.362, 0.3552], ["Hf", 0.958, 0.5744, 0.9715], ["Hf", 0.2894, 0.8981, 0.4252], ["Hf", 0.2299, 0.1358, 0.8461], ["Sc", 0.8271, 0.823, 0.8159], ["O", 0.6735, 0.3318, 0.0306], ["O", 0.681, 0.7778, 0.4618], ["O", 0.0536, 0.435, 0.9369], ["O", 0.4376, 0.5478, 0.3026], ["O", 0.2294, 0.0405, 0.0131], ["O", 0.9654, 0.9088, 0.9231], ["Hf", 0.9133, 0.0811, 0.9465], ["Hf", 0.8393, 0.8429, 0.4349], ["O", 0.4876, 0.2273, 0.2126], ["Hf", 0.7397, 0.3451, 0.3966], ["O", 0.5, 0.0754, 0.972], ["Sc", 0.1035, 0.7352, 0.2353], ["Sc", 0.4213, 0.6249, 0.1255], ["O", 0.2908, 0.2957, 0.9244], ["O", 0.3023, 0.3847, 0.4331], ["O", 0.1292, 0.8981, 0.1683], ["O", 0.4927, 0.7929, 0.0726]]}, "run_times": ["r²SCAN and HSE06 on the channel's crystal in our DFT code (8 atoms): 28 s on 16 vCPUs (AMD EPYC).", "melt, quench and vibrations of the glass with PET-MAD, 6 runs (98 atoms): 1,134 to 1,281 s each on 4 vCPUs (Intel Xeon).", "r²SCAN relaxation of the glass in our DFT code, 6 runs (98 atoms): 154 to 332 s each on 16 vCPUs (AMD EPYC, Intel Xeon).", "levels of the glass in our DFT code, once with HSE06 and twice with dielectric-dependent PBE0, 6 runs (98 atoms): 350 to 711 s each on 16 vCPUs (AMD EPYC, Intel Xeon).", "melt and quench of the insulator on the channel with PET-MAD, 10 runs (240 atoms): 952 to 1,344 s each on 16 vCPUs (AMD EPYC, Intel Xeon).", "r²SCAN relaxation of the stack in our DFT code, 10 runs (240 atoms): 275 to 508 s each on 16 vCPUs (AMD EPYC, Intel Xeon)."]}